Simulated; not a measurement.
{"reaction": "MoO2Cl2(PH3) → MoO2Cl2 + PH3", "what": "Loss of PH3 from dichlorodioxo(phosphine)molybdenum as a neutral molecule, in the gas", "ligands": {"PH3": "phosphine"}, "about": "Each species is calculated as one uncharged molecule in vacuum, in its lowest form found, whatever its form in a real solid, liquid or vapour. Molecules are chosen to fill series, and some have never been made.", "series": ["Loss of L from MoO2Cl2L as a neutral molecule, in the gas"], "method": {"program": "The DFT code, in Gaussian basis sets, with all electrons and scalar relativity (X2C).", "structures": "Shapes, conformers and spins were searched with the learned potential OrbMol-v2. The lowest few of each spin were then relaxed in PBE0-D3(BJ), which also gave the harmonic vibrations. That used x2c-TZVPPall on C and H, and the energies' basis on other atoms.", "energies": "Single points on those structures, each with a search for lower electronic states, in x2c-TZVPPall (quadruple zeta from K on) with added diffuse functions, and with no counterpoise correction. Open shells are unrestricted, and so is a singlet where that lowers it. Each species has the spin that is lowest in ωB97M-V, which is the main method. ωB97M(2) is a double hybrid.", "CCSD(T)": "On restricted Hartree–Fock orbitals, in x2c-TZVPPall, plus MP2's change on going to x2c-QZVPPall with added diffuse functions. Hf to Hg instead have cc-pwCVTZ-PP and cc-pwCVQZ-PP, with core potentials. The valence is correlated, with any shells just under it, and the rest is frozen. It isn't extrapolated to a complete basis.", "thermal_terms": "An ideal gas at 1 bar, of rigid rotors with PBE0-D3(BJ)'s unscaled harmonic vibrations. The entropy of modes under about 100 cm⁻¹ is damped by Grimme's formula. Only one conformer counts, so entropies and free energies of floppy molecules are rough. All the methods share these terms, and the spin–orbit shift.", "charges_and_bond_orders": "Intrinsic charges and spin populations come from the DFT code's own form of intrinsic atomic orbitals, and bond orders are Wiberg–Mayer indices in similar orbitals.", "spin_orbit_coupling": "Its shift is that of self-consistent two-component PBE0, in a triple-zeta basis with spin–orbit core potentials on heavy atoms. A light degenerate radical has its first-order lowering instead, and a free F, Cl or Br atom has its hydride's shift plus that lowering (an atom's from the DFT code's built-in PBE atom)."}, "check_against_measurements": "On 25 measured binding enthalpies of neutral ligands (mostly CO on transition metals, and amines and ethers on group 13), ωB97M-V is off by a mean of 13 kJ/mol (12%), and misses the marks that were set beforehand. Its changes between like molecules are 52% off, and 23 of the 27 clear ones have the right sign. The other methods' mean errors are PBE0-D3(BJ) 14% (a miss), r²SCAN-D4 17% (a miss), ωB97M(2) 27% (a miss), CCSD(T) 9.9% on 18. CCSD(T)'s leaves out 2 cases with a free Cu atom or opposed spins, withheld by a rule made after this check showed that such values can be far off.", "check_of_the_search": "Of 139 random reactions that were searched again, with 2.5 times the effort and other random starts, 0 of 263 species and 2 of 32 saddles came out over 4 kJ/mol lower. The largest fall in a barrier was 41 kJ/mol (13%). The reaction enthalpies moved by a mean of 0.1 kJ/mol (0.04%). That leaves out 1 whose repeat hadn't ended.", "products_less_reactants": {"enthalpy_at_298_K_kJ_per_mol": {"ωB97M-V": 16.5, "PBE0-D3(BJ)": 26.0, "r²SCAN-D4": 19.2, "ωB97M(2)": 22.4, "CCSD(T)": 22.5}, "agreement": "The 5 values agree on its sign. They span 9 kJ/mol, or 57% of ωB97M-V's.", "its_parts_kJ_per_mol": {"ωB97M-V electronic energy": 24.2, "spin–orbit shift": 0.0, "PBE0-D3(BJ) zero-point energy": -9.0, "heating to 298 K": 1.4}, "PBE0-D3(BJ)_entropy_at_298_K_J_per_mol_K": 144, "ωB97M-V_Gibbs_energy_at_1_bar_kJ_per_mol": {"298 K": -26, "500 K": -56, "700 K": -85}, "D3(BJ)_dispersion's_part_of_PBE0's_value_kJ_per_mol": 13.9}, "the_broken_bond_in_PBE0-D3(BJ)": {"ligand": "PH3", "distances_Å": {"Mo–P": 2.624}, "bond_order": 0.45, "relaxed_force_constant_N_per_m": 66, "ligand's_intrinsic_charge_e": 0.3, "ligand's_Bader_charge_e": 0.24, "electronic_energy_to_part_the_unrelaxed_fragments_kJ_per_mol": 101, "their_relaxation_afterwards_kJ_per_mol": {"the rest": -56, "the ligand": -11}}, "ceilings_on_the_rate": {"method": "A rough ceiling, as no path was searched: the equilibrium constant, times the rate at which the two products would rejoin if every collision of hard spheres 5 Å across did so, and at most kT/h. A barrier to rejoining, a change of spin or the need to line up makes the real rate lower, perhaps by powers of ten. It's the forward rate alone, in the high-pressure limit, so a small molecule at a reactor's pressure can be far slower, and a surface far faster. The rates aren't checked against measurements, and an error of 10 kJ/mol changes one 8-fold at 300 °C. The methods share their entropies, whose error can be tenfold too, and isn't in the spread.", "200 °C": "In every method it's at the cap that kT/h sets, 10^13.0 per s, so the energies don't limit it.", "300 °C": "In every method it's at the cap that kT/h sets, 10^13.1 per s, so the energies don't limit it.", "400 °C": "In every method it's at the cap that kT/h sets, 10^13.1 per s, so the energies don't limit it."}, "species": [{"species": "MoO2Cl2(PH3)", "name": "dichlorodioxo(phosphine)molybdenum", "formula": "H3Cl2MoO2P", "spin": "singlet", "starts_relaxed": {"by the learned potential": 32, "by DFT, until clearly higher": 4}, "in_PBE0-D3(BJ)": {"bonds_to_the_centre": [{"ligand": "O", "count": 2, "distances_Å": {"Mo–O": 1.674}, "bond_order": 1.83, "relaxed_force_constant_N_per_m": 792, "ligand's_intrinsic_charge_e": -0.49}, {"ligand": "Cl", "count": 1, "distances_Å": {"Mo–Cl": 2.356}, "bond_order": 0.64, "relaxed_force_constant_N_per_m": 162, "ligand's_intrinsic_charge_e": -0.46}, {"ligand": "Cl", "count": 1, "distances_Å": {"Mo–Cl": 2.277}, "bond_order": 0.78, "relaxed_force_constant_N_per_m": 242, "ligand's_intrinsic_charge_e": -0.35}, {"ligand": "PH3", "count": 1, "distances_Å": {"Mo–P": 2.624}, "bond_order": 0.45, "relaxed_force_constant_N_per_m": 66, "ligand's_intrinsic_charge_e": 0.3}], "angles_degrees": {"Cl–Mo–Cl": [90], "Cl–Mo–O": [105, 121, 122], "Cl–Mo–P": [74, 164], "O–Mo–O": [109], "O–Mo–P": [84]}, "centre's_charge_e": {"intrinsic": 1.5, "Bader": 2.44}, "dipole_moment_D": 4.98, "highest_filled_level_eV": -8.52, "orbital_gap_eV": 5.12, "zero_point_energy_kJ_per_mol": 96.5, "entropy_at_298_K_J_per_mol_K": 405, "strongest_harmonic_infrared_bands_[cm⁻¹,km/mol]": [[393, 120], [421, 78], [976, 112], [999, 163], [1040, 104]], "atoms_Å": "Mo 0.000 0.000 0.000; O 1.658 0.158 0.171; O -0.344 -0.547 -1.544; Cl -1.379 -0.535 1.834; Cl -0.786 2.137 0.042; P 0.448 -2.532 0.519; H -0.682 -3.364 0.457; H 0.907 -2.807 1.817; H 1.367 -3.274 -0.251"}}, {"species": "MoO2Cl2", "name": "dichlorodioxomolybdenum", "formula": "Cl2MoO2", "spin": "singlet", "starts_relaxed": {"by the learned potential": 16, "by DFT, until clearly higher": 3}, "in_PBE0-D3(BJ)": {"bonds_to_the_centre": [{"ligand": "O", "count": 2, "distances_Å": {"Mo–O": 1.66}, "bond_order": 1.88, "relaxed_force_constant_N_per_m": 878, "ligand's_intrinsic_charge_e": -0.46}, {"ligand": "Cl", "count": 2, "distances_Å": {"Mo–Cl": 2.246}, "bond_order": 0.85, "relaxed_force_constant_N_per_m": 282, "ligand's_intrinsic_charge_e": -0.33}], "angles_degrees": {"Cl–Mo–Cl": [111], "Cl–Mo–O": [110], "O–Mo–O": [107]}, "centre's_charge_e": {"intrinsic": 1.57, "Bader": 2.49}, "dipole_moment_D": 1.17, "highest_filled_level_eV": -9.98, "orbital_gap_eV": 6.18, "zero_point_energy_kJ_per_mol": 24.6, "entropy_at_298_K_J_per_mol_K": 338, "strongest_harmonic_infrared_bands_[cm⁻¹,km/mol]": [[243, 3], [447, 30], [462, 118], [1036, 182], [1073, 121]], "atoms_Å": "Mo 0.000 0.000 0.000; O -0.266 -1.165 -1.152; O -1.480 0.655 0.369; Cl 0.886 -0.942 1.836; Cl 1.343 1.594 -0.836"}}, {"species": "PH3", "name": "phosphine", "formula": "H3P", "smiles": "P", "spin": "singlet"}], "run_times": ["search over shapes, conformers and spins, with the learned potential OrbMol-v2, 3 runs (4 to 9 atoms): 8 to 32 s each on 4 vCPUs (AMD EPYC).", "PBE0-D3(BJ) relaxations and vibrations, in the DFT code, 3 runs (4 to 9 atoms): 8 to 391 s each on 4 vCPUs (AMD EPYC).", "single points in four functionals, with PBE0's charges and bond orders, in the DFT code, 3 runs (4 to 9 atoms): 8 to 78 s each on 4 vCPUs (AMD EPYC).", "PBE0 single points without and with spin–orbit coupling, in the DFT code, 3 runs (4 to 9 atoms): 3 to 13 s each on 4 vCPUs (AMD EPYC).", "CCSD(T) in a triple-zeta basis, and MP2 in a quadruple-zeta one, in the DFT code (9 atoms): 62 s on 16 vCPUs (AMD EPYC).", "CCSD(T) in a triple-zeta basis, and MP2 in a quadruple-zeta one, in the DFT code (5 atoms): 23 s on 8 vCPUs (AMD EPYC).", "CCSD(T) in a triple-zeta basis, and MP2 in a quadruple-zeta one, in the DFT code (4 atoms): 4 s on 4 vCPUs (AMD EPYC).", "PBE0-D3(BJ) single points of the two unrelaxed fragments, in the DFT code (5 atoms): 8 s on 4 vCPUs (AMD EPYC)."]}